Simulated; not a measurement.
{"formula": "C20H28Ag2N4O10S2", "space_group": "P-1", "property": "spin–orbit splittings at the band edges", "method": {"name": "r²SCAN with spin–orbit coupling", "program": "dft", "known_error": "In our tests on 11 semiconductors with no atom heavier than tellurium, r²SCAN's split-off energies were typically 5% under the measured ones (in Carrier and Wei, arXiv:cond-mat/0403409), while its gaps are usually too narrow, and its spin splittings have had only one test against measurement (Sakano et al., arXiv:1205.3005)."}, "notes": ["The bands, and so the gap, were made self-consistent with spin–orbit coupling, with no atom moved.", "The crystal has an inversion, which with time reversal keeps every level twofold, so no band's spins are split.", "Coordinates of k are in the reciprocal axes of the conventional cell.", "The remaining notes are on the crystal's structure and ground state.", "r²SCAN+rVV10 puts Cu's and Ag's filled d levels too high, so such a compound's gap is typically 0.6 to 1.1 eV too narrow, and can close."], "structure": {"cell": {"a": 5.011, "b": 10.451, "c": 12.546, "alpha": 81.46, "beta": 77.85, "gamma": 80.76}, "sites": [["Ag", "2i", 0.2087, 0.4081, 0.3545], ["C", "2i", -0.006, 0.1664, 0.5728], ["C", "2i", 0.0675, 0.6413, 0.0336], ["C", "2i", 0.1689, 0.5557, 0.1158], ["C", "2i", 0.1618, 0.3528, 0.7491], ["C", "2i", 0.1616, 0.2683, 0.9372], ["C", "2i", 0.2553, 0.0809, 0.5351], ["C", "2i", 0.2788, 0.3533, 0.6289], ["C", "2i", 0.2785, 0.2654, 0.8267], ["C", "2i", 0.3582, 0.0755, 0.4232], ["C", "2i", 0.3993, 0.0048, 0.6114], ["O", "2i", 0.0134, 0.774, 0.7744], ["O", "2i", 0.1984, 0.9578, 0.1189], ["O", "2i", 0.2805, 0.6755, 0.642], ["O", "2i", 0.3518, 0.9189, 0.8981], ["O", "2i", 0.441, 0.7015, 0.7838], ["N", "2i", 0.0576, 0.5582, 0.2221], ["N", "2i", 0.24, 0.7181, 0.7335], ["H", "2i", 0.0874, 0.8581, 0.3398], ["H", "2i", 0.0119, 0.0042, 0.1245], ["H", "2i", 0.1624, 0.8399, 0.4743], ["H", "2i", 0.1663, 0.6372, 0.9485], ["H", "2i", 0.2403, 0.9287, 0.0458], ["H", "2i", 0.2462, 0.2004, 0.9997], ["H", "2i", 0.2461, 0.1327, 0.3629], ["H", "2i", 0.3439, 0.4812, 0.0974], ["H", "2i", 0.3205, 0.0083, 0.6987], ["H", "2i", 0.3559, 0.4461, 0.5955], ["H", "2i", 0.3918, 0.8377, 0.8644], ["H", "2i", 0.4476, 0.2744, 0.6135], ["H", "2i", 0.4583, 0.1961, 0.8013], ["H", "2i", 0.5255, 0.9572, 0.8825], ["S", "2i", 0.0227, 0.3413, 0.5493]], "relaxed_in": "r²SCAN+rVV10", "starting_structure": "a measured one from the Crystallography Open Database"}, "values": {"r²SCAN_gap_without_the_coupling_eV": 2.66, "r²SCAN_gap_with_the_coupling_eV": 2.64, "valence_top_at": "near k = (0.5, 0.5, 0.17)", "conduction_bottom_at": "zone-boundary point k = (0, 0.5, 0)", "valence_spin_splitting_meV": 0, "valence_spin_splitting_coefficient_α_eV_Å": 0, "conduction_spin_splitting_meV": 0, "conduction_spin_splitting_coefficient_α_eV_Å": 0}, "ground_state": {"method": "r²SCAN+rVV10", "program": "dft", "energy_above_hull_meV_per_atom": 299, "magnetic_order": "none"}, "notes_on_the_results": {"notes": ["Without the coupling, neither edge is a threefold level that lies clear of the other bands, so no split-off energy is given.", "The remaining notes are on the crystal's structure and ground state.", "Its volume ends 7% smaller than in the measured structure from which it began. The calculation leaves out thermal and zero-point expansion."]}, "run_times": {"this_property": ["r²SCAN single point, 2 runs (66 atoms): 10 s (20 k-points) and 22 s (72 k-points) on 16 vCPUs (AMD EPYC).", "r²SCAN single point with band energies, 2 runs (66 atoms, 20 k-points): 15 s (bands at 21 k-points) and 37 s (bands at 82 k-points) on 16 vCPUs (AMD EPYC).", "r²SCAN+SOC single point with band energies (66 atoms, 20 k-points, with a search for the band edges over many further k-points): 43 s on 16 vCPUs (AMD EPYC).", "Together these used 34 vCPU-minutes."]}}